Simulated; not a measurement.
{"formula": "Fe2PaF11", "space_group": "Ibam", "property": "Bader charges", "method": {"name": "r²SCAN+U (U = 2.5 eV on Fe), with Bader's analysis of the density", "program": "our DFT code", "known_error": "In our tests on over 100 crystals, our DFT code's and VASP's mean charges of an element differed by 0.01 e in the median, and by about 0.3 e at most, in perchlorates, where our DFT code's match a calculation with all the electrons."}, "notes": ["A Bader charge is not an oxidation state: in a salt it's usually smaller, and in an alloy it also counts how the atoms share the space.", "Our own script averages the atoms' charges, and gives any maximum of the density on a bond between two like atoms of a non-metal or metalloid to those atoms.", "The values leave out spin–orbit coupling.", "The remaining notes are on the crystal's structure and ground state.", "Few compounds of Pa have been made, so a missing competing phase is likelier than usual.", "In our tests on five chlorides and bromides, the gap in r²SCAN with a U was up to 1.5 eV too narrow. We have tested no fluoride, whose gap may be several eV too narrow.", "r²SCAN+U can choose the wrong magnetic order, or give one to a crystal that really has none."], "values": {"mean_charges_e": {"Fe": 2.19, "Pa": 3.36, "F": -0.7}, "mean_basin_volumes_Å3": {"Fe": 7.4, "Pa": 14.3, "F": 13.5}}, "structure": {"cell": {"a": 7.234, "b": 9.502, "c": 10.853}, "sites": [["Fe", "8j", 0.1259, 0.3201, 0], ["Pa", "4a", 0, 0, 0.25], ["F", "4d", 0.5, 0, 0], ["F", "8j", 0.1368, 0.7272, 0], ["F", "16k", 0.0979, 0.186, 0.145], ["F", "16k", 0.231, 0.0677, 0.3663]], "relaxed_in": "r²SCAN+U (U = 2.5 eV on Fe)", "starting_structure": "a calculated one from the Alexandria database"}, "ground_state": {"method": "r²SCAN+U", "program": "our DFT code", "energy_above_hull_meV_per_atom": 91, "magnetic_order": "antiferromagnetic"}, "notes_on_the_results": {"notes": ["The basins leave out 5% of the cell, where the density is under 0.001 electrons per bohr³."]}, "run_times": {"this_property": ["Our DFT code, r²SCAN+U single point with Bader charges (28 atoms, 96 k-points, spin-polarised): 2.4 min on 16 vCPUs (Intel Xeon)."]}}